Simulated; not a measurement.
{"formula": "BaAu6Sn4", "space_group": "P-6", "property": "plasma frequency and Fermi velocity", "method": {"name": "r²SCAN", "program": "The DFT code and BoltzTraP2 26.3.1", "known_error": "In our tests on 28 metals, its plasma frequencies missed the measured ones by 13% in the median and were mostly too high, most of all in the magnets Fe and FeSn, at 1.7 and 2.6 times the measured."}, "notes": ["BoltzTraP2 interpolated the bands from 286 irreducible k-points. The sums over the Fermi surface are at 300 K, without spin–orbit coupling. The plasma frequency is Drude's, unscreened. All electrons are taken to have one mean free path λ, which isn't calculated. Correlations that make electrons heavier are left out."], "structure": {"cell": {"a": 8.052, "c": 4.711}, "sites": [["Ba", "1a", 0, 0, 0], ["Au", "3j", 0.5316, 0.0898, 0], ["Au", "3k", 0.0671, 0.3552, 0.5], ["Sn", "1c", "1/3", "2/3", 0], ["Sn", "3k", 0.3753, 0.3113, 0.5]], "relaxed_in": "r²SCAN", "starting_structure": "a calculated one from the Alexandria database"}, "values": {"plasma_frequency_eV": 3.56, "rms_fermi_velocity_1e5_m_per_s": 6.16, "resistivity_times_mean_free_path_1e-16_ohm_m2": 25.7, "lowest_plasma_frequency_eV": 2.81, "highest_plasma_frequency_eV": 4.72, "resistivity_times_mean_free_path_along_best_axis_1e-16_ohm_m2": 15.5, "resistivity_times_mean_free_path_along_worst_axis_1e-16_ohm_m2": 38.1}, "ground_state": {"method": "r²SCAN", "program": "dft", "energy_above_hull_meV_per_atom": 41, "magnetic_order": "none"}, "notes_on_the_results": {"notes": ["The plasma frequency is 2.81 eV in the ab plane and 4.72 along c, with a root mean square of 3.56. On their own k-mesh, these sums have 0.31 states per eV and atom at the Fermi level.", "The resistivity times λ is 38.1 × 10⁻¹⁶ Ω m² in the ab plane and 15.5 along c, with a harmonic mean of 25.7."]}, "run_times": {"this_property": ["r²SCAN single point with band energies, 5 runs (11 atoms, 225 k-points): from 14 s (bands at 48 k-points) to 36 s (bands at 320 k-points) on 16 vCPUs (AMD EPYC), summing to 2.1 min.", "BoltzTraP2, band interpolation and Boltzmann transport, 3 runs (11 atoms, 6 bands): from 6 s (48 irreducible k-points) to 6 s (286 irreducible k-points) on 4 vCPUs (AMD EPYC), summing to 18 s.", "Together these used 35 vCPU-minutes."]}}